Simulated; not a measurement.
{"formula": "Tl2Fe3S4", "space_group": "Ibam", "property": "surface energy and band edges", "of": {"face": "(1 1 0)", "termination": "Fe, with 2 S at 0.46 Å, Tl at 0.59 Å and Fe at 1.11 Å beneath it as cut"}, "method": {"name": "r²SCAN on a slab", "program": "dft", "known_error": "Magnets with a gap are untested, and on ten faces of other crystals ionisation energies were on average 0.8 eV too low in r²SCAN and 0.4 eV off in HSE06, and up to 1.7 and 1.1 too low."}, "notes": ["The slab was started in the crystal's magnetic order, and no other was tried at the face.", "The band edges given are the crystal's own.", "The surface stress is rough: in our test on one face of a metal, it went from 0.8 to 1.9 N/m with the mesh and the thickness.", "The moments are sizes, for each element's outermost atoms, however deep those lie. Each is within a sphere whose radius is about 0.4 of its atom's shortest bond, so a change in that bond at the face changes the value by that alone.", "The cut parts a slightly buckled plane of atoms, and a face that ends in the whole plane can have very different values.", "The slab's atoms weren't shaken in DFT, so any distortion that orders the orbitals at the face may have been missed. In our tests with a U on six faces whose ions have a choice of orbitals, shaking lowered two surface energies, by 12 and 23%.", "The slab is bare and stoichiometric. A learned potential (PET-OMat) chose its cut and starting positions, from which r²SCAN relaxed it, with its middle held. A reconstruction may have been missed.", "The remaining notes are on the crystal's structure and ground state.", "r²SCAN's large moments can open a gap in a chalcogenide or pnictide of Fe, Co or Ni that is really a metal, as FeSe is, though a real gap may also be over twice as wide.", "r²SCAN can choose the wrong magnetic order, or give one to a crystal that really has none."], "caution": "Some of these results are doubtful; see the notes after them.", "structure": {"cell": {"a": 5.397, "b": 10.543, "c": 13.666}, "sites": [["Tl", "8j", 0.237, 0.3759, 0], ["Fe", "4a", 0, 0, 0.25], ["Fe", "8g", 0, 0.2584, 0.25], ["S", "16k", 0.2389, 0.1285, 0.1487]], "relaxed_in": "r²SCAN", "starting_structure": "a measured one from the Crystallography Open Database", "slab": {"atoms": 180, "thickness_A": 24.0, "surface_cell": {"a": 9.07, "b": 18.03, "gamma": 98.2}}}, "values": {"surface_energy_J_per_m2": 0.6, "ionisation_energy_eV": 4.77, "electron_affinity_eV": 4.37, "work_function_eV": 4.69, "gap_at_face_eV": 0.0, "tensile_surface_stress_averaged_over_directions_N_per_m": -0.4, "outer_atoms_move_out_from_slab_middle_A": {"Fe": -2.21}, "moment_within_spheres_of_topmost_atoms_μB": {"Fe": 3.22}, "their_moment_within_spheres_in_the_crystal_μB": {"Fe": 3.24}}, "ground_state": {"method": "r²SCAN", "program": "dft", "energy_above_hull_meV_per_atom": 0, "magnetic_order": "antiferromagnetic"}, "notes_on_the_results": {"notes": ["Relaxing forms new Fe–S bonds of 2.34 Å in place of severed ones.", "It moves Fe atoms by up to 2.5 Å, so the values are of a face that has rearranged, and may no longer end as it was cut.", "The slab has no gap. That may be because its faces have states of their own, but also because its d or f electrons have filled other orbitals than in the crystal, so all its values are doubtful.", "A calculation of the band edges in HSE06 failed.", "The cut breaks 14.8 Tl–S (3.27 to 3.46 Å) and 9.9 Fe–S (2.31 to 2.37 Å) bonds per nm², besides 4.9 Fe–Fe (2.59 to 2.82 Å) and 2.5 Tl–Tl (3.78 Å) contacts, for the two new faces together.", "The values leave out spin–orbit coupling, which takes the crystal's gap from 0.40 to 0.40 eV, and can move both band edges.", "Another cut of this face gives 0.55 J/m².", "The remaining notes are on the crystal's structure and ground state.", "In its magnetic order, a distortion strains the crystal by up to 0.4% and shifts atoms by up to 0.09 Å, which is averaged out in the structure that is given.", "The ground state's band edges weren't searched for again with spin–orbit coupling, so its gap with that may be too wide."]}, "run_times": {"this_property": ["The learned potential PET-OMat, first guess at the structure, which DFT may not use (36 atoms): 10 s on 4 vCPUs (AMD EPYC).", "The learned potential PET-OMat, screening and relaxations of candidate slabs, 6 runs: from 17 s (at most 96 atoms) to 9.2 min (at most 183 atoms, 6 faces) on 16 vCPUs, summing to 18 min.", "r²SCAN single point, 16 runs (spin-polarised): from 14 s (36 atoms, 45 k-points) to 13 min (108 atoms, 16 k-points, cell with vacuum) on 16 vCPUs, summing to 86 min.", "r²SCAN single point, 3 runs (spin-polarised, cell with vacuum): from 13 min (180 atoms, 18 k-points) to 27 min (108 atoms, 36 k-points) on 32 vCPUs (Intel Xeon), summing to 57 min.", "r²SCAN relaxation in a fixed cell, 8 runs (spin-polarised, cell with vacuum): from 2.5 min (72 atoms, 9 k-points, 7 steps) to 30 min (108 atoms, 6 k-points, 13 steps) on 16 vCPUs, summing to 1.7 h.", "r²SCAN relaxation in a fixed cell, 2 runs (180 atoms, 8 k-points, spin-polarised, cell with vacuum): 9.1 min (8 steps) and 11 min (6 steps) on 32 vCPUs (Intel Xeon).", "r²SCAN single point with band energies, 4 runs (spin-polarised): from 11 s (36 atoms, 12 k-points, bands at 1 k-point) to 20 min (108 atoms, 8 k-points, bands at 14 k-points, cell with vacuum) on 16 vCPUs (Intel Xeon), summing to 37 min.", "HSE06 single point with band energies (36 atoms, 12 k-points, bands at 2 k-points, spin-polarised): 48 s on 32 vCPUs (AMD EPYC).", "HSE06 single point, 2 runs (72 atoms, 4 k-points, spin-polarised, cell with vacuum): 35 to 38 min each on 16 vCPUs (Intel Xeon).", "HSE06 single point, out of memory, 2 runs (108 atoms, 6 k-points, spin-polarised, cell with vacuum): 75 s to 2.1 min each on 16 vCPUs (Intel Xeon).", "Together these used 127 vCPU-hours.", "These runs were for 5 cuts of its faces together."]}}